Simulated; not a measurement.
{"formula": "ScTiC2", "space_group": "P6_3/mmc", "property": "Bader charges", "method": {"name": "r²SCAN, with Bader's analysis of the density", "program": "our DFT code", "known_error": "In our tests on over 100 crystals, our DFT code's and VASP's mean charges of an element differed by 0.01 e in the median, and by about 0.3 e at most, in perchlorates, where our DFT code's match a calculation with all the electrons."}, "notes": ["A Bader charge is not an oxidation state: in a salt it's usually smaller, and in an alloy it also counts how the atoms share the space.", "Our own script averages the atoms' charges, and gives any maximum of the density on a bond between two like atoms of a non-metal or metalloid to those atoms.", "Electrons between the atoms, as in an electride, count as an atom's unless the density has a maximum there."], "structure": {"cell": {"a": 3.378, "c": 9.196}, "sites": [["Sc", "2a", 0, 0, 0], ["Ti", "2c", "1/3", "2/3", 0.25], ["C", "4f", "1/3", "2/3", 0.6594]], "relaxed_in": "r²SCAN", "starting_structure": "a calculated one from the Alexandria database"}, "values": {"mean_charges_e": {"Sc": 1.68, "Ti": 1.59, "C": -1.64}, "mean_basin_volumes_Å3": {"Sc": 9.9, "Ti": 8.7, "C": 13.4}}, "ground_state": {"method": "r²SCAN", "program": "our DFT code", "energy_above_hull_meV_per_atom": 55, "magnetic_order": "none"}, "run_times": {"this_property": ["Our DFT code, r²SCAN single point with Bader charges (8 atoms, 1,350 k-points): 15 s on 4 vCPUs (AMD EPYC)."]}}